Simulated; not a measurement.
{"formula": "CsAmSe2", "space_group": "R-3m", "property": "plasma frequency and Fermi velocity", "method": {"name": "r²SCAN+rVV10", "program": "The DFT code and BoltzTraP2 26.3.1", "known_error": "In our tests on 28 metals, its plasma frequencies missed the measured ones by 13% in the median and were mostly too high, most of all in the magnets Fe and FeSn, at 1.7 and 2.6 times the measured."}, "notes": ["BoltzTraP2 interpolated the bands from 438 irreducible k-points. The sums over the Fermi surface are at 300 K, without spin–orbit coupling. The plasma frequency is Drude's, unscreened. All electrons are taken to have one mean free path λ, which isn't calculated. Correlations that make electrons heavier are left out.", "In reality an actinide's 5f bands are much changed by spin–orbit coupling and by correlation, which are left out, so these figures are only a rough guide wherever those bands reach the Fermi level.", "These are the figures of the magnetic order that is given, and can change much with that order.", "The remaining notes are on the crystal's structure and ground state.", "Nearly all the compounds of Am from which the hull is built are copies of like elements' compounds, so a missing competing phase is likelier than usual.", "A partly filled 5f shell has several states in r²SCAN, and a calculation can end in one that is up to 0.1 eV per atom above the lowest, with another gap and another ranking of the magnetic orders. In our tests against measurement, r²SCAN bound trivalent americium too weakly, by about 0.8 eV for each Am atom, and tetravalent by 0.4. So it can make americium divalent where it really isn't.", "The ground state's moments on americium are the spins alone, without the orbital moments that spin–orbit coupling brings. In trivalent americium, the usual kind, the orbital moment cancels the spin, so americium may really have no moment.", "r²SCAN puts the filled 5f levels of americium too high and the empty ones too low, which can close a gap, and then makes its magnetic order unreliable.", "r²SCAN+rVV10 can give a metal moments that are too large, or that the real one lacks, and can choose the wrong order."], "caution": "The crystal's structure or ground state is in some doubt; see the notes after the results.", "values": {"plasma_frequency_eV": 1.43, "rms_fermi_velocity_1e5_m_per_s": 1.93, "resistivity_times_mean_free_path_1e-16_ohm_m2": 54.6, "lowest_plasma_frequency_eV": 0.39, "highest_plasma_frequency_eV": 1.73, "resistivity_times_mean_free_path_along_best_axis_1e-16_ohm_m2": 38.6, "resistivity_times_mean_free_path_along_worst_axis_1e-16_ohm_m2": 322, "spin_polarisation_of_current_percent": 100}, "structure": {"cell": {"a": 4.347, "c": 24.666}, "sites": [["Cs", "3a", 0, 0, 0], ["Am", "3b", 0, 0, 0.5], ["Se", "6c", 0, 0, 0.2286]], "relaxed_in": "r²SCAN+rVV10", "starting_structure": "a guess, made by putting other elements into another crystal's structure, with its cell estimated from like compounds, by learned potentials and a fit to DFT's volumes"}, "ground_state": {"method": "r²SCAN+rVV10", "program": "dft", "energy_above_hull_meV_per_atom": 0, "magnetic_order": "ferromagnetic", "kind_of_order_is_decided_in_this_method": false}, "notes_on_the_results": {"notes": ["The plasma frequency is 1.73 eV in the ab plane and 0.39 along c, with a root mean square of 1.43.", "The resistivity times λ is 38.6 × 10⁻¹⁶ Ω m² in the ab plane and 322 along c, with a harmonic mean of 54.6.", "The mean plasma frequency is 1.43 eV for the majority spin and 0.00 eV for the minority spin, which add in squares. In these sums the two spins have 0.71 and 0.00 states per eV and atom. With one relaxation time, the current's spin polarisation is 100%, in favour of the majority spin.", "The remaining notes are on the crystal's structure and ground state.", "The magnetic order is undecided, since the lowest states are too close to rank with confidence."]}, "run_times": {"this_property": ["r²SCAN+rVV10 single point with band energies, 5 runs (4 atoms, 2,048 k-points, spin-polarised): from 34 s (bands at 169 k-points) to 48 s (bands at 320 k-points) on 16 vCPUs, summing to 3.4 min.", "BoltzTraP2, band interpolation and Boltzmann transport, 3 runs (4 atoms, 3 bands): from 5 s (66 irreducible k-points) to 5 s (438 irreducible k-points) on 4 vCPUs (AMD EPYC), summing to 15 s.", "Together these used 55 vCPU-minutes."]}}